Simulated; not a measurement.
{"formula": "Zr2Ni2GaSb", "space_group": "I-42d", "property": "electronic permittivity and Born charges", "method": {"name": "HSE06 perturbation theory, with the ions held, on the structure from r²SCAN", "program": "dft", "known_error": "In our tests of HSE06 on 19 crystals without moments, the electronic permittivity was typically 2% from the measured one, and at worst 35% too low."}, "notes": ["The structure's stability wasn't tested in HSE06.", "The values leave out spin–orbit coupling.", "The remaining notes are on the crystal's structure and ground state.", "In an intermetallic compound, boride, carbide or silicide of a transition metal, the gap in r²SCAN can be too wide as well as too narrow."], "caution": "Some of these results are doubtful; see the notes after them.", "values": {"electronic_permittivity": null, "refractive_index": null, "principal_refractive_indices": null, "birefringence": null, "reflectance_below_the_gap": null, "electronic_polarisability_Å3_per_formula_unit": null, "electronic_permittivity_tensor": null, "born_charges_e": null}, "structure": {"cell": {"a": 6.005, "c": 11.986}, "sites": [["Zr", "8c", 0, 0, 0.2427], ["Ni", "8d", 0.2495, 0.25, 0.125], ["Ga", "4a", 0, 0, 0], ["Sb", "4b", 0, 0, 0.5]], "relaxed_in": "r²SCAN", "starting_structure": "a calculated one from the Open Quantum Materials Database"}, "ground_state": {"method": "r²SCAN", "program": "dft", "energy_above_hull_meV_per_atom": 0, "magnetic_order": "none"}, "notes_on_the_results": {"notes": ["Those differ slightly, which adds to the error of any difference between the runs, and can by itself fail a check.", "The numbers that follow are only as calculated, and are too unsure to count as results. The response to a field didn't converge with the k-points of our usual mesh, and no finer one was run.", "Electronic permittivity ε∞, with the ions held: 18.08 in the plane of a and b and 17.89 along c, with a mean of 18.02. Well below the gap and above the vibrations, the mean gives a refractive index of 4.244, and the birefringence is 0.021, with the lower index for a field along c.", "Born charges in e, as means over directions: Zr +2.79 (principal values +2.32, +2.79 and +3.28), Ni −3.49 (principal values −3.77, −3.51 and −3.20), Ga +0.66, Sb +0.74.", "Where the gap without exact exchange is narrow or closed, as it is here, HSE06's electronic permittivity can be far off."]}, "run_times": {"this_property": ["HSE06 single point (12 atoms, 36 k-points): 18 s on 16 vCPUs (AMD EPYC).", "HSE06 DFPT permittivity and Born charges with their ground state (12 atoms, 36 k-points): 13 min on 16 vCPUs (AMD EPYC).", "r²SCAN DFPT permittivity and Born charges with their ground state (12 atoms, 36 k-points): 7.6 min on 4 vCPUs (Intel Xeon).", "r²SCAN DFPT permittivity and Born charges with their ground state (12 atoms, 200 k-points, further k-points of its own for the field's response): 73 s on 16 vCPUs (Intel Xeon).", "Together these used 4.4 vCPU-hours."]}}